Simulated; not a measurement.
{"formula": "Rb5NbS4Cl2", "space_group": "Amm2", "property": "band gap", "method": {"name": "HSE06, without phonons or spin–orbit coupling, but for the values that name the coupling", "program": "dft", "known_error": "We have no test on such crystals, and in our tests on other compounds of early transition metals HSE06 was usually wider than the measured gap, mostly an edge of absorption, by 0.4 to 1.0 eV."}, "notes": ["Coordinates of k are in the reciprocal axes of the conventional cell."], "values": {"band_gap_eV": 3.49, "gap_type": "direct", "valence_top_at": "zone-boundary point k = (0.5, 1, 0)", "conduction_bottom_at": "zone-boundary point k = (0.5, 1, 0)", "least_direct_gap_eV": 3.49, "band_gap_with_spin_orbit_eV": 3.49}, "structure": {"cell": {"a": 9.87, "b": 10.962, "c": 7.719}, "sites": [["Rb", "2a", 0, 0, 0], ["Rb", "8f", 0.2581, 0.1918, 0.4778], ["Nb", "2b", 0.5, 0, 0.9585], ["S", "4c", 0.3097, 0, 0.1283], ["S", "4e", 0.5, 0.1652, 0.7802], ["Cl", "4d", 0, 0.2291, 0.7318]], "relaxed_in": "r²SCAN+rVV10", "starting_structure": "a calculated one from the Alexandria database"}, "ground_state": {"method": "r²SCAN+rVV10", "program": "dft", "energy_above_hull_meV_per_atom": 61, "band_gap_eV": 2.84, "magnetic_order": "none"}, "notes_on_the_results": {"notes": ["The valence bands are as high at the zone-boundary point k = (0, 1, 0), to within 0.01 eV.", "Spin–orbit coupling doesn't change the gap in r²SCAN on this structure, and so is taken not to change HSE06's."]}, "run_times": {"this_property": ["HSE06 single point (12 atoms, 32 k-points): 18 s on 16 vCPUs (Intel Xeon).", "r²SCAN single point, 2 runs (12 atoms): 22 s (32 k-points) and 32 s (96 k-points) on 4 vCPUs (Intel Xeon).", "r²SCAN single point with band energies (12 atoms, 32 k-points, bands at 55 k-points): 18 s on 16 vCPUs (Intel Xeon).", "r²SCAN single point with band energies (12 atoms, 32 k-points, bands at 16 k-points): 46 s on 4 vCPUs (Intel Xeon).", "r²SCAN+SOC single point with band energies (12 atoms, 32 k-points, with a search for the band edges over many further k-points): 23 s on 16 vCPUs (AMD EPYC).", "Together these used 22 vCPU-minutes.", "Of these, the runs added for a study of the band edges with spin–orbit coupling (methods run: r²SCAN, r²SCAN+SOC) used 18 vCPU-minutes.", "A calculation may also rest on runs that weren't added for it."]}}